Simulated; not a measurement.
{"formula": "BaSn3Te4", "space_group": "Cmmm", "property": "electronic permittivity and Born charges", "method": {"name": "HSE06 perturbation theory, with the ions held, on the structure from r²SCAN+rVV10", "program": "dft", "known_error": "In our tests of HSE06 on 19 crystals without moments, the electronic permittivity was typically 2% from the measured one, and at worst 35% too low."}, "notes": ["The indices and the reflectance, at normal incidence, hold well below the gap and above the vibrations, and the polarisability is by Clausius and Mossotti's relation. A single permittivity is a mean over directions, and the single index and the reflectance follow from the mean electronic permittivity. The principal indices are listed lowest first, and the birefringence is their spread.", "Tensors have x along a and y in the plane of a and b, and a Born tensor is that of the atom at its site's listed position, with a row for each direction of the field. An element's sites are numbered in the structure's order.", "The remaining notes are on the crystal's structure and ground state.", "The ground state's two gaps alone don't show whether spin–orbit coupling has inverted the bands.", "With spin–orbit coupling a gap in r²SCAN+rVV10 is usually too narrow, unless the bands are inverted, so it needn't be nearer the real one than the gap without."], "caution": "Some of these results are doubtful; see the notes after them.", "values": {"electronic_permittivity": 20.1, "refractive_index": 4.48, "principal_refractive_indices": [4.395, 4.483, 4.557], "birefringence": 0.162, "reflectance_below_the_gap": 0.403, "electronic_polarisability_Å3_per_formula_unit": 57.4, "electronic_permittivity_tensor": [[20.1, 0, 0], [0, 19.3, 0], [0, 0, 20.8]], "born_charges_e": [{"site": "Ba", "mean": 2.13, "tensor": [[2.69, 0, 0], [0, 1.97, 0], [0, 0, 1.72]]}, {"site": "Sn1", "mean": 4.01, "tensor": [[3.04, 0, 0], [0, 3.98, 0], [0, 0, 5.01]]}, {"site": "Sn2", "mean": 6.64, "tensor": [[6.78, -1.26, 0], [-1.26, 6.52, 0], [0, 0, 6.62]]}, {"site": "Te1", "mean": -4.28, "tensor": [[-3.22, 0, 0], [0, -5.93, 0], [0, 0, -3.69]]}, {"site": "Te2", "mean": -5.43, "tensor": [[-6.43, 0, 0], [0, -3.57, 0], [0, 0, -6.3]]}]}, "structure": {"cell": {"a": 9.276, "b": 13.056, "c": 4.595}, "sites": [["Ba", "2a", 0, 0, 0], ["Sn", "2b", 0.5, 0, 0], ["Sn", "4f", 0.25, 0.25, 0.5], ["Te", "4h", 0.2671, 0, 0.5], ["Te", "4i", 0, 0.2589, 0]], "relaxed_in": "r²SCAN+rVV10", "starting_structure": "a calculated one from the Alexandria database"}, "ground_state": {"method": "r²SCAN+rVV10", "program": "dft", "energy_above_hull_meV_per_atom": 63, "magnetic_order": "none"}, "notes_on_the_results": {"notes": ["The DFT code puts the error of ε∞ from its k-points at 0.37, or 1.8% of its mean, which is within the 5% that we allow.", "Where the gap without exact exchange is narrow or closed, as it is here, HSE06's electronic permittivity can be far off.", "Spin–orbit coupling may invert the bands, and these values, which leave it out, could then be far off.", "The structure's stability wasn't tested in HSE06. In r²SCAN+rVV10 a vibration at Γ is imaginary, at 65i cm⁻¹.", "The remaining notes are on the crystal's structure and ground state.", "In r²SCAN+rVV10, a gap as narrow as this crystal's is often half the real one, or less."]}, "run_times": {"this_property": ["HSE06 single point (8 atoms, 32 k-points): 16 s on 16 vCPUs (Intel Xeon).", "HSE06 DFPT permittivity and Born charges with their ground state (8 atoms, 32 k-points, 1,152-point k-mesh for the field's response in a reduced basis, 12-point k-mesh for the exact exchange in that response): 61 min on 32 vCPUs (Intel Xeon).", "Together these used 32 vCPU-hours."]}}